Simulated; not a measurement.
{"material": "Fm-3m ThGe(100) on P4/nmm HfSiS(001)", "family": "joints between two conductors", "design": {"substrate": "HfSiS", "film": "ThGe", "fit": 1}, "method": "One abrupt interface between two stoichiometric slabs in vacuum, at 0 K, with the film strained to the substrate. Indices are on the axes of each space group's standard setting. Each crystal was relaxed beforehand in r²SCAN+rVV10 in VASP. The learned potential PET-MAD ranked its faces and endings, and with D3 chose the arrangement, and but for magnetic metals and some other magnets set the film's thinning and inner displacements and each slab's far face, which DFT holds as they are. r²SCAN+rVV10 in our DFT code (PAW, 480 eV, dipole correction) relaxed up to 6 Å on each side of the interface, and the same atoms of each slab alone, for up to three pairs of endings. The values are those of the pair with the highest work of separation less the cost of its two cuts, which is the potential's less what the bare slabs gain in DFT.", "check_against_measurements": {"summary": "The works were compared with published values for 30 pairs. The 6 pairs of solid elements, whose values rest on estimated surface energies, were 0.27 J/m² off (root mean square), but the 24 of a metal on a carbide, nitride or boride, mostly measured as liquid drops and then raised by 28% (the median by which the solid metals' calculated surface energies exceed their liquids' measured surface tensions), were 1.3 J/m² too high on average, and their differences hardly beat predicting none (1.15 against 1.26 J/m²). The work functions of 41 faces, nearly all of elements, were 0.31 eV off, and 0.11 eV too low on average. Works between other compounds, and the distance, are unchecked. About a fifth of the library was added after this comparison: most of its magnets, ordered alloys and semimetals, every crystal of over 24 atoms, and those with Pr, Nd or a noble gas.", "properties": {"work of separation": {"bar": "missed, with an error in a change of 1.18 J/m², against a bar of 0.45 and 1.44 for predicting no change", "least_change_taken_as_resolved": "1.45 J/m²"}, "contact potential": {"bar": "missed, with an error in a change of 0.41 eV, against a bar of 0.30 and 0.82 for predicting no change", "least_change_taken_as_resolved": "0.45 eV"}}}, "warnings": ["Nothing tests how far the two crystals would react in time, or whether this interface could be grown. Other faces, endings or oxygen contents can give very different values."], "caution": "Some of these results are doubtful; see the notes after them.", "substrate": {"formula": "HfSiS", "space_group": "P4/nmm", "lattice_lengths_A": [3.515, 3.515, 7.999], "face": "(001)", "cells_in_the_ending": 1, "outer_planes_before_relaxing": "S, Hf at 0.9 Å", "on_the_relaxed_bare_face": "each element's outermost atom lies at a depth of 0.0 Å for S, 1.0 Å for Hf and 3.1 Å for Si", "bare_work_function_eV": 4.73}, "film": {"formula": "ThGe", "space_group": "Fm-3m", "lattice_lengths_A": [6.074, 6.074, 6.074], "face": "(100)", "cells_in_the_ending": 1, "outer_planes_before_relaxing": "ThGe, ThGe at 3.0 Å", "on_the_relaxed_bare_face": "each element's outermost atom lies at a depth of 0.0 Å for Ge and 0.1 Å for Th", "note": "The lattice lengths are the unstrained crystal's, and the bare levels the strained film's.", "bare_work_function_eV": 3.97}, "fit": "5 cells of ThGe(100) on 8 of HfSiS(001), with [031] along [110], in 98.8 Å² and 136 atoms; the film is strained by +3.5% and +3.5% in the plane and −0.7% along its normal", "values": {"work_of_separation_J_per_m2": 0.92, "shortest_distance_across_A": 2.42, "contact_potential_eV": -0.76}, "standard_errors": {}, "definitions": {"work_of_separation_J_per_m2": "The energy to part the interface into two relaxed slabs, with the film still strained.", "shortest_distance_across_A": "The shortest distance between an atom of the substrate and one of the film.", "contact_potential_eV": "The film's work function less the substrate's, on the bare faces that join."}, "search": ["the learned potential PET-MAD, with D3's dispersion, relaxed 32 placings, and has a work of separation of 0.89 J/m² for this one", "HfSiS ends, before relaxing and in one cell of its face, in S, Hf at 0.9 Å", "ThGe ends, before relaxing and in one cell of its face, in ThGe, ThGe at 3.0 Å"], "other_endings": [], "bonding": "shortest distance across 2.42 Å (Ge–S, the film's atom first); contacts within 1.17 times their covalent radii and 0.7 Å of both atoms' shortest: Ge–S 1.0 per nm² at 2.42 Å, Th–S 9.1 per nm² at 2.79–3.19 Å", "structure": {"cell_A": [[7.03, 7.03, 0.0], [-7.03, 7.03, 0.0], [0.0, 0.0, 40.32]], "symbols": "S Hf Si Si Hf S S Hf Si Si Hf S S Hf Si Si Hf S S Hf Si Si Hf S S Hf Si Si Hf S S Hf Si Si Hf S S Hf Si Si Hf S S Hf Si Si Hf S S Hf Si Si Hf S S Hf Si Si Hf S S Hf Si Si Hf S S Hf Si Si Hf S S Hf Si Si Hf S S Hf Si Si Hf S S Hf Si Si Hf S S Hf Si Si Hf S Th Ge Th Ge Th Ge Th Ge Th Ge Th Ge Th Ge Th Ge Th Ge Th Ge Th Ge Th Ge Th Ge Th Ge Th Ge Th Ge Th Ge Th Ge Th Ge Th Ge", "substrate_atoms": 96, "positions_from_the_learned_potential_A": [[-1.76, 3.52, 7.3], [-3.51, 5.27, 8.27], [3.51, 10.55, 10.38], [-1.76, 5.27, 10.39], [-1.76, 3.51, 12.51], [-3.51, 5.27, 13.4], [-1.76, 3.51, 15.33], [-3.51, 5.27, 16.22], [3.51, 10.54, 18.35], [-1.77, 5.27, 18.35], [-1.77, 3.49, 20.41], [-3.52, 5.27, 21.52], [-1.76, 7.03, 7.3], [-3.51, 8.79, 8.27], [-3.52, 7.03, 10.38], [-1.76, 8.79, 10.39], [-1.76, 7.03, 12.51], [-3.51, 8.79, 13.4], [-1.76, 7.03, 15.33], [-3.51, 8.79, 16.22], [-3.51, 7.04, 18.35], [-1.76, 8.8, 18.36], [-1.78, 7.02, 20.49], [-3.59, 8.87, 21.42], [-5.27, 7.03, 7.3], [0.0, 1.76, 8.27], [7.03, 7.03, 10.38], [1.76, 1.76, 10.39], [-5.27, 7.03, 12.51], [0.0, 1.76, 13.4], [-5.27, 7.03, 15.33], [0.0, 1.76, 16.22], [-7.02, 7.03, 18.33], [1.75, 1.77, 18.33], [-5.26, 7.05, 20.41], [0.0, 1.75, 21.41], [1.76, 3.52, 7.3], [0.0, 5.27, 8.27], [-0.0, 3.52, 10.38], [1.76, 5.27, 10.39], [1.76, 3.51, 12.51], [0.0, 5.27, 13.4], [1.76, 3.51, 15.33], [0.0, 5.27, 16.22], [-0.01, 3.51, 18.33], [1.75, 5.28, 18.35], [1.73, 3.53, 20.41], [-0.08, 5.19, 21.42], [1.76, 7.03, 7.3], [0.0, 8.79, 8.27], [-0.0, 7.03, 10.38], [1.76, 8.79, 10.39], [1.76, 7.03, 12.51], [0.0, 8.79, 13.4], [1.76, 7.03, 15.33], [0.0, 8.79, 16.22], [-0.01, 7.03, 18.36], [1.76, 8.78, 18.36], [1.76, 7.0, 20.49], [0.0, 8.79, 21.34], [1.76, 10.55, 7.3], [0.0, 12.3, 8.27], [-0.0, 10.55, 10.38], [1.76, 12.3, 10.39], [1.76, 10.54, 12.51], [-0.0, 12.3, 13.4], [1.76, 10.54, 15.33], [-0.0, 12.3, 16.22], [0.01, 10.55, 18.36], [-5.26, 5.27, 18.35], [1.78, 10.55, 20.49], [0.08, 12.38, 21.42], [-1.76, 10.55, 7.3], [3.51, 5.27, 8.27], [3.51, 3.52, 10.38], [5.27, 5.27, 10.39], [-1.76, 10.54, 12.51], [3.51, 5.27, 13.4], [-1.76, 10.54, 15.33], [3.51, 5.27, 16.22], [3.52, 3.52, 18.35], [-1.75, 12.29, 18.35], [-1.76, 10.57, 20.49], [3.52, 5.27, 21.52], [5.27, 7.03, 7.3], [3.51, 8.79, 8.27], [3.51, 7.03, 10.38], [5.27, 8.79, 10.39], [5.27, 7.03, 12.51], [3.51, 8.79, 13.4], [5.27, 7.03, 15.33], [3.51, 8.79, 16.22], [3.51, 7.02, 18.35], [5.27, 8.77, 18.33], [5.3, 7.01, 20.41], [3.6, 8.7, 21.42], [0.01, 1.75, 32.86], [-1.39, 4.57, 33.02], [-1.39, 4.57, 29.96], [0.01, 1.76, 29.96], [0.01, 1.76, 26.93], [-1.4, 4.56, 26.92], [-1.49, 4.73, 23.91], [-0.0, 1.77, 23.87], [-2.8, 7.38, 32.86], [2.82, 3.16, 33.02], [2.82, 3.16, 29.96], [-2.8, 7.38, 29.96], [-2.82, 7.39, 26.98], [2.81, 3.16, 26.92], [2.97, 3.26, 23.92], [-2.72, 7.42, 23.99], [-1.39, 11.6, 32.86], [4.23, 7.38, 33.02], [4.23, 7.38, 29.96], [-1.4, 11.6, 29.96], [-1.39, 11.61, 26.98], [4.24, 7.39, 26.92], [4.06, 7.3, 23.92], [-1.37, 11.52, 23.99], [2.82, 10.19, 32.86], [-5.61, 5.97, 33.02], [-5.61, 5.97, 29.96], [2.82, 10.19, 29.96], [2.83, 10.19, 26.98], [-5.62, 5.99, 26.92], [-5.54, 5.82, 23.92], [2.72, 10.17, 24.0], [1.42, 5.97, 32.86], [0.01, 8.79, 33.02], [0.01, 8.78, 29.96], [1.41, 5.98, 29.96], [1.41, 5.96, 26.98], [0.01, 8.79, 27.06], [-0.0, 8.79, 24.14], [1.37, 6.08, 23.99]], "relaxed_positions_A": [[-1.76, 3.52, 7.3], [-3.51, 5.27, 8.27], [3.51, 10.55, 10.38], [-1.76, 5.27, 10.39], [-1.76, 3.51, 12.51], [-3.51, 5.27, 13.4], [-1.76, 3.51, 15.33], [-3.51, 5.27, 16.22], [3.5, 10.54, 18.38], [-1.77, 5.28, 18.38], [-1.77, 3.49, 20.44], [-3.51, 5.27, 21.59], [-1.76, 7.03, 7.3], [-3.51, 8.79, 8.27], [-3.52, 7.03, 10.38], [-1.76, 8.79, 10.39], [-1.76, 7.03, 12.51], [-3.51, 8.79, 13.4], [-1.76, 7.03, 15.33], [-3.51, 8.79, 16.22], [-3.5, 7.03, 18.38], [-1.76, 8.8, 18.4], [-1.78, 7.02, 20.54], [-3.59, 8.86, 21.48], [-5.27, 7.03, 7.3], [0.0, 1.76, 8.27], [7.03, 7.03, 10.38], [1.76, 1.76, 10.39], [-5.27, 7.03, 12.51], [0.0, 1.76, 13.4], [-5.27, 7.03, 15.33], [0.0, 1.76, 16.22], [-7.02, 7.03, 18.36], [1.76, 1.77, 18.36], [-5.26, 7.05, 20.44], [-0.0, 1.76, 21.52], [1.76, 3.52, 7.3], [0.0, 5.27, 8.27], [-0.0, 3.52, 10.38], [1.76, 5.27, 10.39], [1.76, 3.51, 12.51], [0.0, 5.27, 13.4], [1.76, 3.51, 15.33], [0.0, 5.27, 16.22], [-0.01, 3.51, 18.36], [1.75, 5.29, 18.38], [1.74, 3.53, 20.44], [-0.07, 5.2, 21.48], [1.76, 7.03, 7.3], [0.0, 8.79, 8.27], [-0.0, 7.03, 10.38], [1.76, 8.79, 10.39], [1.76, 7.03, 12.51], [0.0, 8.79, 13.4], [1.76, 7.03, 15.33], [0.0, 8.79, 16.22], [-0.01, 7.03, 18.4], [1.76, 8.78, 18.4], [1.76, 7.01, 20.54], [0.0, 8.79, 21.39], [1.76, 10.55, 7.3], [0.0, 12.3, 8.27], [-0.0, 10.55, 10.38], [1.76, 12.3, 10.39], [1.76, 10.54, 12.51], [0.0, 12.3, 13.4], [1.76, 10.54, 15.33], [0.0, 12.3, 16.22], [0.01, 10.55, 18.4], [-5.26, 5.26, 18.38], [1.78, 10.55, 20.54], [0.07, 12.38, 21.48], [-1.76, 10.55, 7.3], [3.51, 5.27, 8.27], [3.51, 3.52, 10.38], [5.27, 5.27, 10.39], [-1.76, 10.54, 12.51], [3.51, 5.27, 13.4], [-1.76, 10.54, 15.33], [3.51, 5.27, 16.22], [3.52, 3.52, 18.38], [-1.75, 12.29, 18.38], [-1.76, 10.57, 20.54], [3.51, 5.27, 21.59], [5.27, 7.03, 7.3], [3.51, 8.79, 8.27], [3.51, 7.03, 10.38], [5.27, 8.79, 10.39], [5.27, 7.03, 12.51], [3.51, 8.79, 13.4], [5.27, 7.03, 15.33], [3.51, 8.79, 16.22], [3.51, 7.02, 18.38], [5.27, 8.77, 18.36], [5.29, 7.02, 20.44], [3.59, 8.72, 21.48], [0.0, 1.76, 32.91], [-1.4, 4.57, 33.07], [-1.4, 4.57, 30.0], [-0.0, 1.76, 30.0], [0.0, 1.76, 26.96], [-1.4, 4.55, 26.99], [-1.48, 4.72, 23.98], [0.0, 1.76, 23.94], [-2.81, 7.38, 32.91], [2.82, 3.17, 33.07], [2.82, 3.16, 30.0], [-2.81, 7.39, 30.0], [-2.82, 7.4, 27.02], [2.79, 3.16, 26.99], [2.97, 3.24, 23.98], [-2.69, 7.4, 24.09], [-1.4, 11.6, 32.91], [4.22, 7.38, 33.07], [4.22, 7.38, 30.0], [-1.41, 11.6, 30.0], [-1.39, 11.62, 27.02], [4.24, 7.39, 26.99], [4.07, 7.31, 23.98], [-1.38, 11.48, 24.09], [2.82, 10.19, 32.91], [-5.62, 5.98, 33.07], [-5.62, 5.98, 30.0], [2.81, 10.2, 30.0], [2.83, 10.18, 27.02], [-5.62, 6.0, 26.99], [-5.55, 5.82, 23.98], [2.69, 10.17, 24.09], [1.41, 5.98, 32.91], [0.0, 8.79, 33.07], [0.0, 8.79, 30.0], [1.41, 5.98, 30.0], [1.39, 5.96, 27.02], [0.0, 8.79, 27.11], [0.0, 8.79, 24.18], [1.39, 6.1, 24.09]], "largest_force_eV_per_A": 0.037}, "notes_on_the_results": {"warnings": ["HfSiS has few states at its Fermi level, which its faces, strain or doping can therefore move, and it's calculated without spin–orbit coupling."]}, "run_times": ["structure search with the learned potential PET-MAD and D3 (136 atoms): 211 s on 16 vCPUs (AMD EPYC).", "r²SCAN+rVV10 relaxation of a slab in our DFT code, 3 runs (40 to 136 atoms): 42 to 408 s each on 16 vCPUs (Intel Xeon).", "r²SCAN+rVV10 single point of a slab in our DFT code (136 atoms): 517 s on 60 vCPUs (Intel Xeon).", "r²SCAN+rVV10 single point of a slab in our DFT code, 2 runs (40 to 96 atoms): 62 to 174 s each on 16 vCPUs (Intel Xeon)."]}